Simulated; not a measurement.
{"formula": "Zn2Ga2Sn", "space_group": "I4/mmm", "property": "plasma frequency and Fermi velocity", "method": {"name": "r²SCAN", "program": "The DFT code and BoltzTraP2 26.3.1", "known_error": "In our tests on 28 metals, its plasma frequencies missed the measured ones by 13% in the median and were mostly too high, most of all in the magnets Fe and FeSn, at 1.7 and 2.6 times the measured."}, "notes": ["BoltzTraP2 interpolated the bands from 525 irreducible k-points. The sums over the Fermi surface are at 300 K, without spin–orbit coupling. The plasma frequency is Drude's, unscreened. All electrons are taken to have one mean free path λ, which isn't calculated. Correlations that make electrons heavier are left out.", "The remaining notes are on the crystal's structure and ground state.", "r²SCAN puts grey tin, the reference for Sn, about 0.1 eV per atom too far below white tin, the metal (against the real difference in Mehl et al., arXiv:2010.07168). So a metal's formation energy can be about 0.1 eV too high for each Sn atom, as our fit to measured intermetallics also finds, with a wide scatter. That changes its energy above the hull only where elemental Sn is a competing phase."], "values": {"plasma_frequency_eV": 8.81, "rms_fermi_velocity_1e5_m_per_s": 12.6, "resistivity_times_mean_free_path_1e-16_ohm_m2": 8.51, "lowest_plasma_frequency_eV": 6.87, "highest_plasma_frequency_eV": 9.63, "resistivity_times_mean_free_path_along_best_axis_1e-16_ohm_m2": 7.32, "resistivity_times_mean_free_path_along_worst_axis_1e-16_ohm_m2": 12.6}, "structure": {"cell": {"a": 4.008, "c": 11.667}, "sites": [["Zn", "4e", 0, 0, 0.3953], ["Ga", "4d", 0, 0.5, 0.25], ["Sn", "2a", 0, 0, 0]], "relaxed_in": "r²SCAN", "starting_structure": "a calculated one from the Alexandria database"}, "ground_state": {"method": "r²SCAN", "program": "dft", "energy_above_hull_meV_per_atom": 117, "magnetic_order": "none"}, "notes_on_the_results": {"notes": ["The plasma frequency is 9.63 eV in the ab plane and 6.87 along c, with a root mean square of 8.81. On their own k-mesh, these sums have 0.35 states per eV and atom at the Fermi level.", "The resistivity times λ is 7.32 × 10⁻¹⁶ Ω m² in the ab plane and 12.6 along c, with a harmonic mean of 8.51."]}, "run_times": {"this_property": ["r²SCAN single point with band energies, 4 runs (5 atoms, 512 k-points): from 8 s (bands at 87 k-points) to 17 s (bands at 320 k-points) on 4 vCPUs (AMD EPYC), summing to 51 s.", "r²SCAN single point with band energies (5 atoms, 512 k-points, bands at 525 k-points): 8 s on 16 vCPUs (AMD EPYC).", "BoltzTraP2, band interpolation and Boltzmann transport, 3 runs (5 atoms, 5 bands): from 14 s (187 irreducible k-points) to 19 s (525 irreducible k-points) on 4 vCPUs (AMD EPYC), summing to 51 s.", "Together these used 8.9 vCPU-minutes."]}}